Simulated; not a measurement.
{"formula": "VWNi6", "space_group": "Pmm2", "property": "magnetic ground state among collinear orders", "method": {"name": "r²SCAN", "program": "dft", "known_error": "On metals of V to Ni other than oxides and halides in our tests, it told rightly whether a magnet has a net moment or is an antiferromagnet in 82 of 96, made strong magnets' net moments 14% too large on average, and gave moments to 13 of 22 that have no magnetic order. Its competing phases and elements may have used one too. Put on one zero, their energies agreed within 0.13 meV per atom in nine of ten, but about one magnetic run in fifty ended in another state."}, "notes": ["The moments are spins alone, and a site's is that within a sphere whose radius is about 0.4 of its atom's shortest bond.", "A label such as Ni2 counts that element's sites, in the structure's order.", "The values with spin–orbit coupling rest on a further run, with no atom moved and the spins started along c. All the others leave it out.", "Plain r²SCAN's moments in the antiferromagnetic metals that we tested were about right where the measured ones are large, but 1 to 2 μB too high where those are about 2 μB or less. Plain r²SCAN also gives moments, small or large, to many metals that have no magnetic order."], "caution": "Some of these results are doubtful; see the notes after them.", "values": {"magnetic_order": "antiferromagnetic", "kind_of_order_is_decided_in_this_method": false, "net_moment_μB_per_formula_unit": 0.0, "site_moments_μB": {"V": [0.23, -0.23], "Ni2": [0.03, -0.03]}, "with_spin_orbit": {"sizes_of_spin_moments_μB": {"V": 0.29}}, "without_it_on_the_same_k_points": {"sizes_of_spin_moments_μB": {"V": 0.29}}}, "structure": {"cell": {"a": 4.142, "b": 4.952, "c": 4.382}, "sites": [["V", "1a", 0, 0, 0], ["W", "1d", 0.5, 0.5, 0.305], ["Ni", "1b", 0, 0.5, 0.9825], ["Ni", "1c", 0.5, 0, 0.3144], ["Ni", "2g", 0, 0.2477, 0.4913], ["Ni", "2h", 0.5, 0.2462, 0.8109]], "relaxed_in": "r²SCAN", "starting_structure": "a calculated one, made by putting other elements into a structure from the Materials Project or the Crystallography Open Database and relaxing it with the learned potential PET-OMat"}, "ground_state": {"method": "r²SCAN", "program": "dft", "energy_above_hull_meV_per_atom": 1}, "notes_on_the_results": {"notes": ["The magnetic order is undecided, since the lowest states are too close to rank with confidence. The values are for one of them. Spins are parallel out to 4.14 Å, and opposed in all of the V–V pairs at 4.38 Å and in none at 4.95 Å. The spins form alternating (001) layers, 4.4 Å apart. Only some starts reach its moments, and DFT often gives such a metal moments that the real one lacks, so this one's may not be real.", "This is the lowest state found from ten collinear starts. With the full k-points, and relaxed only where that promised a gain, this state lies 0.7 meV per V below the state without moments. Relaxing this order promised next to no gain, so its structure is the one to which the parallel start relaxed."]}}